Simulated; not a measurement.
{"formula": "Sr4Ca4Mn5Fe3O24", "space_group": "P1", "property": "relaxed structure and formation energy", "method": {"name": "r²SCAN+U (U = 1.7 eV on Mn and 2.5 eV on Fe)", "program": "dft", "known_error": "On oxides and halides with a U in our tests, it missed measured formation enthalpies by 0.03 eV per atom and volumes by 1% on average. Its competing phases and elements may have used any of our builds. Put on one zero, their energies agreed within 0.13 meV per atom in nine of ten, but about one magnetic run in fifty ended in another state."}, "notes": ["DFT took every step of the relaxation. No distortion of lower symmetry was looked for, except any that an order of spins or orbitals brings, so the crystal may be unstable against one.", "The hull is built from a list of measured and predicted phases of these elements, in the same method. Most of those were relaxed by a learned potential and then loosely by DFT, which in a few left the potential's cell as it was.", "The energies of the metals with a U, and of O₂, F₂ and Cl₂, each have a shift that is fitted to measured formation enthalpies.", "The states at the Fermi level are averaged over about 0.1 eV.", "A label such as Sr1 counts that element's sites, in the structure's order.", "The formation energy is relative to fcc Sr (ferromagnetic in r²SCAN, unlike the real metal; the moments lower that metal by about 8 meV per Sr atom), fcc Ca, Mn's fitted energy, Fe's fitted energy and O₂'s fitted energy.", "r²SCAN+U can choose the wrong magnetic order, or give one to a crystal that really has none."], "caution": "Some of these results are doubtful; see the notes after them.", "values": {"formation_energy_eV_per_atom": -2.397, "energy_above_hull_meV_per_atom": 38, "band_gap_eV": 0.0, "states_at_fermi_level_per_eV_per_atom": 0.07, "unenhanced_sommerfeld_coefficient_mJ_per_K2_per_mol_of_atoms": 0.17, "density_g_per_cm3": 5.11, "volume_Å3_per_atom": 10.85, "magnetic_order": "ferrimagnetic", "kind_of_order_is_decided_in_this_method": false, "net_moment_μB_per_formula_unit": 15.0, "dimensions_of_bonding": 3, "is_polar": true, "nearest_neighbours_Å": {"Mn–O": 1.88, "Fe–O": 1.89, "Ca–O": 2.39, "Sr–O": 2.48}, "neighbours": {"Sr1 and Sr3": "12 O at 2.50 to 2.94 Å", "Sr2 and Sr4": "12 O at 2.48 to 2.99 Å [SrO₁₂ cuboctahedron]", "Ca1 and Ca2": "12 O at 2.39 to 3.00 Å [CaO₁₂ cuboctahedron]", "Ca3 and Ca4": "10 O at 2.39 to 2.85 Å [2 more O at 3.03 to 3.10 Å]", "Mn1, Mn2, Mn3, Mn4 and Mn5": "6 O at 1.88 to 1.93 Å [MnO₆ octahedron]", "Fe1, Fe2 and Fe3": "6 O at 1.89 to 1.95 Å [FeO₆ octahedron]", "O1": "2 Mn at 1.90 and 1.91 Å (168° apart), 2 Ca at 2.48 and 2.77 Å and 2 Sr at 2.51 and 2.88 Å", "O2, O13 and O14": "2 Mn at 1.90 to 1.91 Å (166 to 168° apart), 2 Ca (1 at 2.40 to 2.48 and 1 at 2.78 to 2.79 Å) and 2 Sr (1 at 2.52 to 2.59 and 1 at 2.88 to 2.97 Å)", "O3": "2 Fe at 1.90 and 1.93 Å (161° apart), 1 Ca at 2.45 Å and 2 Sr at 2.64 and 2.74 Å", "O4 and O23": "2 Mn at 1.91 to 1.92 Å (169 to 170° apart), 3 Sr at 2.55 to 2.69 Å and 1 Ca at 2.79 to 2.85 Å", "O5": "2 Fe at 1.92 Å (167° apart), 3 Sr (1 at 2.48, 1 at 2.68 and 1 at 2.94 Å) and 1 Ca at 2.70 Å", "O6, O7 and O18": "1 Mn at 1.90 Å, 1 Fe at 1.93 to 1.95 Å (Mn–O–Fe 163 to 165°), 2 Ca at 2.40 to 2.69 Å and 2 Sr at 2.69 to 2.99 Å", "O8, O9 and O19": "1 Mn at 1.90 to 1.91 Å, 1 Fe at 1.93 to 1.94 Å (Mn–O–Fe 161 to 164°), 2 Ca (1 at 2.39 to 2.40 and 1 at 2.92 to 3.00 Å) and 2 Sr at 2.65 to 2.72 Å", "O10": "2 Fe at 1.90 and 1.91 Å (160° apart), 2 Ca at 2.40 and 2.66 Å and 1 Sr at 2.68 Å", "O11 and O16": "2 Mn at 1.88 to 1.89 Å (167 to 169° apart), 1 Sr at 2.53 to 2.55 Å and 3 Ca at 2.57 to 2.92 Å", "O12": "2 Fe at 1.89 and 1.92 Å (166° apart), 2 Sr at 2.51 and 2.65 Å and 2 Ca at 2.73 and 2.87 Å", "O15": "1 Mn at 1.90 Å, 1 Fe at 1.91 Å (Mn–O–Fe 166°), 2 Sr at 2.50 and 2.64 Å and 2 Ca at 2.71 and 2.86 Å", "O17": "1 Mn at 1.89 Å, 1 Fe at 1.91 Å (Mn–O–Fe 161°), 2 Ca at 2.39 and 2.61 Å and 1 Sr at 2.70 Å", "O20 and O21": "2 Mn at 1.91 to 1.93 Å (164 to 165° apart), 2 Ca (1 at 2.39 and 1 at 2.69 to 2.91 Å) and 2 Sr at 2.65 to 2.92 Å", "O22": "1 Mn at 1.91 Å, 1 Fe at 1.93 Å (Mn–O–Fe 168°), 3 Sr (1 at 2.48, 1 at 2.70 and 1 at 2.92 Å) and 1 Ca at 2.63 Å", "O24": "1 Mn at 1.90 Å, 1 Fe at 1.93 Å (Mn–O–Fe 160°), 1 Ca at 2.43 Å and 2 Sr at 2.63 and 2.73 Å"}, "shortest_distances_of_other_pairs_Å": {"Ca–Mn": 3.19, "Sr–Mn": 3.23, "Sr–Fe": 3.23, "Ca–Fe": 3.24, "Sr–Ca": 3.72, "Mn–Fe": 3.75, "Fe–Fe": 3.75, "Mn–Mn": 3.75, "Sr–Sr": 3.76, "Ca–Ca": 3.77}, "lowest_mixture_of_other_formulas": [{"formula": "SrFeO3", "space_group": "Pm-3m", "share_of_atoms": 0.375, "formation_energy_eV_per_atom": -2.236, "structure_is_from": "the Materials Project"}, {"formula": "Ca2Mn3O8", "space_group": "C2/m", "share_of_atoms": 0.325, "formation_energy_eV_per_atom": -2.432, "structure_is_from": "the Materials Project"}, {"formula": "Ca2MnO4", "space_group": "I4_1/acd", "share_of_atoms": 0.175, "formation_energy_eV_per_atom": -2.784, "structure_is_from": "the Materials Project"}, {"formula": "SrMnO3", "space_group": "C222_1", "share_of_atoms": 0.125, "formation_energy_eV_per_atom": -2.551, "structure_is_from": "the Materials Project"}], "energy_above_that_mixture_meV_per_atom": 38}, "structure": {"cell": {"a": 7.559, "b": 7.567, "c": 7.591, "alpha": 89.98, "beta": 90.01, "gamma": 90.03}, "sites": [["Sr", "1a", 0, 0, 0], ["Sr", "1a", -0.0009, 0.5009, 0.4954], ["Sr", "1a", 0.5008, 0.5005, -0.0158], ["Sr", "1a", 0.5015, 0.5008, 0.4853], ["Ca", "1a", 0.5035, 0.9994, 0.4866], ["Ca", "1a", 0.5036, 0.9991, 0.9866], ["Ca", "1a", 0.9972, 0.5008, 0.9891], ["Ca", "1a", 1.0012, 0.9997, 0.5102], ["Mn", "1a", 0.251, 0.2479, 0.7436], ["Mn", "1a", 0.2511, 0.7524, 0.7435], ["Mn", "1a", 0.7514, 0.7527, 0.2424], ["Mn", "1a", 0.7504, 0.2481, 0.7435], ["Mn", "1a", 0.7505, 0.7525, 0.7434], ["Fe", "1a", 0.2505, 0.2478, 0.2423], ["Fe", "1a", 0.2503, 0.7524, 0.2421], ["Fe", "1a", 0.7514, 0.248, 0.2427], ["O", "1a", 0.0003, 0.7465, 0.7178], ["O", "1a", 0.0012, 0.2539, 0.7172], ["O", "1a", 0.0027, 0.2174, 0.2719], ["O", "1a", 0.2619, 0.5, 0.7211], ["O", "1a", 0.2279, 0.4999, 0.2603], ["O", "1a", 0.2766, 0.2203, 0.4962], ["O", "1a", 0.2744, 0.7786, 0.4952], ["O", "1a", 0.2204, 0.2768, 0.9904], ["O", "1a", 0.2217, 0.7253, 0.9913], ["O", "1a", 0.2823, 0.0005, 0.2132], ["O", "1a", 0.241, 0.0004, 0.7691], ["O", "1a", 0.4987, 0.2703, 0.2227], ["O", "1a", 0.5004, 0.2332, 0.771], ["O", "1a", 0.501, 0.7672, 0.7702], ["O", "1a", 0.5016, 0.7294, 0.2223], ["O", "1a", 0.7606, -0.0002, 0.7641], ["O", "1a", 0.7179, 0.9985, 0.2177], ["O", "1a", 0.7273, 0.2261, 0.4953], ["O", "1a", 0.7779, 0.2709, 0.9909], ["O", "1a", 0.7783, 0.7291, 0.9923], ["O", "1a", 0.7262, 0.7748, 0.494], ["O", "1a", 0.7747, 0.502, 0.2561], ["O", "1a", 0.7403, 0.5007, 0.7251], ["O", "1a", 0.9994, 0.7844, 0.2724]], "relaxed_in": "r²SCAN+U (U = 1.7 eV on Mn and 2.5 eV on Fe)", "before_relaxation": {"source": "a calculated one from the Materials Project", "space_group": "P1", "cell": {"a": 7.714, "b": 7.715, "c": 7.756, "alpha": 90, "beta": 90, "gamma": 89.99}, "sites": [["Sr", "1a", 0, 0, 0], ["Sr", "1a", 0.0001, 0.5007, 0.5016], ["Sr", "1a", 0.5009, 0.5007, 0], ["Sr", "1a", 0.5009, 0.5008, 0.5014], ["Ca", "1a", 0.5012, 0.9998, 0.502], ["Ca", "1a", 0.501, 0.9998, 0.9994], ["Ca", "1a", 0.9997, 0.5009, 0.9995], ["Ca", "1a", 0.9997, 0.9998, 0.5018], ["Mn", "1a", 0.2504, 0.2492, 0.7508], ["Mn", "1a", 0.2504, 0.7518, 0.7508], ["Mn", "1a", 0.7505, 0.7517, 0.2507], ["Mn", "1a", 0.7505, 0.249, 0.7508], ["Mn", "1a", 0.7505, 0.7516, 0.7508], ["Fe", "1a", 0.2504, 0.249, 0.2507], ["Fe", "1a", 0.2504, 0.7517, 0.2507], ["Fe", "1a", 0.7505, 0.249, 0.2507], ["O", "1a", 0.0002, 0.7511, 0.7507], ["O", "1a", 0.0009, 0.2497, 0.7507], ["O", "1a", 0.0021, 0.2491, 0.2508], ["O", "1a", 0.2478, 0.5, 0.7532], ["O", "1a", 0.2486, 0.4987, 0.2488], ["O", "1a", 0.2504, 0.2449, 0.5032], ["O", "1a", 0.2504, 0.7556, 0.505], ["O", "1a", 0.2506, 0.2491, 0.9982], ["O", "1a", 0.2505, 0.7516, 0.9964], ["O", "1a", 0.2522, 0.002, 0.2525], ["O", "1a", 0.253, 0.0008, 0.7484], ["O", "1a", 0.4988, 0.2455, 0.2507], ["O", "1a", 0.5, 0.2445, 0.7508], ["O", "1a", 0.5007, 0.7564, 0.7507], ["O", "1a", 0.5032, 0.7555, 0.2507], ["O", "1a", 0.7479, 0.0001, 0.7482], ["O", "1a", 0.7486, 0.9975, 0.2526], ["O", "1a", 0.7505, 0.2451, 0.505], ["O", "1a", 0.7504, 0.2491, 0.9964], ["O", "1a", 0.7504, 0.7513, 1], ["O", "1a", 0.7504, 0.7565, 0.5014], ["O", "1a", 0.7525, 0.503, 0.2487], ["O", "1a", 0.7531, 0.5007, 0.7534], ["O", "1a", 0.9977, 0.7516, 0.2508]]}}, "notes_on_the_results": {"notes": ["Through its 12 O, each Sr shares faces with 0 to 4 Sr, 2 to 5 Ca, 5 Mn and 3 Fe, an edge with 0 to 1 Ca, and corners with 0 to 8 Sr and 4 to 12 Ca. Through its 10 to 12 O, each Ca shares faces with 2 to 5 Sr, 0 to 4 Ca, 4 to 5 Mn and 0 to 3 Fe, edges with 0 to 1 Sr, 0 to 1 Mn and 0 to 3 Fe, and corners with 4 to 12 Sr and 0 to 6 Ca. Through their 6 O, Mn1, Mn2 and Mn4 each share faces with 4 Sr and 4 Ca, and corners with 4 Mn (Mn–O–Mn 166 to 170°) and 2 Fe. Through its 6 O, Mn3 shares faces with 4 Sr and 2 Ca, edges with 2 Ca, and corners with 2 Mn (Mn–O–Mn 164 to 165°) and 4 Fe. Through its 6 O, Mn5 shares faces with 4 Sr and 4 Ca, and corners with 6 Mn (Mn–O–Mn 164 to 170°). Through its 6 O, Fe1 shares faces with 4 Sr and 2 Ca, edges with 2 Ca, and corners with 2 Mn and 4 Fe (Fe–O–Fe 160 to 167°). Through their 6 O, Fe2 and Fe3 each share faces with 4 Sr and 2 Ca, edges with 2 Ca, and corners with 4 Mn and 2 Fe (Fe–O–Fe 160 to 167°).", "Started from a learned potential's guess instead, DFT ends with 14 of the 40 atoms over 0.15 Å from the places that are given, by up to 0.53 Å for O. That is 29 meV lower for all 40 atoms together, though on another k-mesh.", "No other structure of this formula was found to lie lower.", "The magnetic order is undecided, since the lowest states are too close to rank with confidence.", "Occupations of the d shells' natural orbitals, out of 1 for each spin, with U = 2.5 eV on Fe and 1.7 eV on Mn: Mn1, majority 0.99 × 3, 0.45, 0.44 and minority 0.34, 0.31, 0.16 × 3; Mn2, majority 0.99 × 3, 0.53, 0.45 and minority 0.30, 0.29, 0.15 × 3; Mn3, majority 0.99 × 3, 0.55, 0.49 and minority 0.28 × 2, 0.14 × 3; Mn4, majority 0.99 × 3, 0.53, 0.45 and minority 0.30, 0.29, 0.16, 0.15 × 2. Other sites are left out.", "The electrons with a U may settle in several states, and this is the lowest that a search found in this cell.", "The crystal comes out as a metal with its U, which suits insulators: a U favours moments, and an order of charges or orbitals that would open a gap can be missed."]}, "run_times": {"relaxation_and_ground_state": ["The learned potential PET-OMat, first guess at the structure, which DFT may not use (40 atoms): 24 s on 4 vCPUs (AMD EPYC).", "r²SCAN+U single point, 165 runs: from 16 s (40 atoms, 16 k-points, spin-polarised, light settings) to 5.2 min (40 atoms, 200 k-points, spin-polarised) on 16 vCPUs, summing to 3.7 h.", "r²SCAN+U search for the lowest filling of the orbitals, 4 runs (40 atoms, 8 k-points, spin-polarised, light settings): 18 s to 5.1 min each on 16 vCPUs, summing to 10 min.", "r²SCAN+U relaxation, 10 runs (40 atoms, spin-polarised): from 2.5 min (36 k-points, 9 steps) to 9.5 min (96 k-points, 8 steps) on 16 vCPUs, summing to 49 min.", "r²SCAN+U single point with band energies, 2 runs (40 atoms, 200 k-points, spin-polarised): 3.2 min (bands at 7 k-points) and 9.2 min (bands at 220 k-points) on 16 vCPUs.", "Together these used 78 vCPU-hours."]}}